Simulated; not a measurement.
{"material": "amorphous SiO₂/largely crystalline HfO₂ with an oxide layer of 50% Ca and 50% La", "family": "dipole layers between amorphous silica and largely crystalline hafnia", "design": {"dopant": "Ca", "codopant": "La", "share": 50}, "added_cations_1e14_per_cm2": {"Ca": 3.63, "La": 3.63}, "method": "Learned potentials made this structure. NEP89 quenched the two films, and PET-MAD relaxed them, and then, with every mass set to 25 u, melted the middle of the stack at 5000 K, held it at 3200 K for 4.5 ps, cooled it to 1400 K in 9 ps and then to 100 K, and relaxed it. r²SCAN at 500 eV (PAW, Γ point, dipole correction) then relaxed it for up to 12 steps, towards 0.12 eV/Å. Atoms tagged 0 stayed where the potentials put them, and those tagged 2 moved as one body. The undoped stacks' and crystalline oxides' values were calculated beforehand in the DFT code, with the same PAW files. A threshold shift is the vacuum step of a blank, which is the same stack with a layer of HfO₂, less this stack's.", "check_against_measurements": "This method missed its check: for six elements, differences between mean shifts were 0.32 V off, where 0.25 was allowed and predicting no change gives 0.44. That supports a large change's direction, and not its size. The other quantities are unchecked. No measured shift was compared for Ca.", "limits": "There is no silicon channel, gate metal or fixed charge, and the layer was put at the interface by hand. The potentials have no explicit long-range electrostatics. PET-MAD's energies favour large dipoles more than r²SCAN's do, so it probably exaggerates differences between layers. The slab's free faces can set its gap. The melt's height is fixed by an assumed volume for each oxide, which the added thickness mostly repeats.", "note": "This is one small glass. Its step scatters from glass to glass by 0.6 to 1.2 V, depending on the layer, so only the mean of many is a prediction. A state's shares are as the DFT code divides it among the atoms, and another division would give other shares.", "zero_of_the_shifts": "The blank only adds HfO₂ to HfO₂, which should shift nothing, yet its vacuum step lies 0.26 ± 0.05 V from that of the stack with no layer, for an unknown cause. So the zero of these shifts is unsure by about that much, and those from the blank were mostly more negative than the measured ones.", "threshold_shift_of_all_cells_V": {"mean": -0.722, "standard_error": 0.076, "cells": 127, "mean_from_the_stack_with_no_layer": -0.454}, "r2SCAN": {"vacuum_step_hafnia_less_silica_eV": 0.459, "slab_gap_eV": 3.584, "highest_filled_state_shares": {"O": 0.94, "Si": 0.0, "Hf": 0.05, "La": 0.01, "Ca": 0.0}, "lowest_empty_state_shares": {"O": 0.65, "Si": 0.18, "Hf": 0.01, "La": 0.1, "Ca": 0.05}, "threshold_shift_V": -2.365, "largest_force_left_eV_per_angstrom": 0.101, "dopants": {"Ca": {"effective_coordination_number": 5.17, "oxygen_bond_angstrom": 2.362, "share_of_its_oxygens_on_Si": 0.56, "share_of_its_oxygens_on_Hf": 0.5}, "La": {"effective_coordination_number": 5.11, "oxygen_bond_angstrom": 2.418, "share_of_its_oxygens_on_Si": 0.8, "share_of_its_oxygens_on_Hf": 0.2}}, "Si_O_Si_bridges": 40, "oxygens_on_one_Si": 16, "O_O_bonds": 0}, "structure_from_the_learned_potentials": {"cell_angstrom": [10.5, 10.5, 29.0], "elements": "O O O O O Si O Si O O O O Si O Si O Si O Si O O O O Si O Si Si Si O Si O O O Si O Si Si O Si Si O O Si O O Si O Si O O O O O O O Si Si O O O O Si O O O O O O Si O O Si O Hf O O O O Hf Hf O O Hf O O Hf O O Hf O Hf O O O O O Hf O Hf O O O O O O O Hf O O O Hf Hf Hf O O Hf O Hf Hf O O O Hf Hf Hf O O O O O O Hf Hf Hf O O Hf O O O O O O Hf O O La La La O O Ca La O Ca Ca O Ca O O O O", "tags": "000101110101011001100000000101101110000000101101110011000101111110111101122221211211221121212222121122221221211221121212221111222112111211111212111111111111111111", "positions_angstrom": [[1.98, 3.914, 7.867], [7.871, 2.614, 7.985], [5.545, 5.747, 6.489], [4.929, 7.836, 10.218], [4.013, 0.08, 5.909], [2.546, 2.185, 11.237], [0.661, 5.163, 9.97], [1.581, 7.749, 12.888], [9.98, 6.447, 5.107], [8.548, 3.334, 10.569], [4.756, 4.007, 8.257], [7.059, 3.192, 12.741], [0.583, 4.335, 8.597], [9.098, 8.738, 10.651], [3.094, 9.968, 12.115], [0.914, 9.46, 8.847], [7.845, 2.907, 6.37], [1.91, 7.491, 14.4], [2.084, 0.046, 9.446], [8.814, 4.104, 5.849], [8.344, 1.584, 5.535], [6.611, 7.559, 8.166], [1.002, 4.284, 5.453], [5.262, 9.753, 6.525], [1.362, 9.98, 6.333], [8.335, 0.04, 6.057], [10.143, 5.045, 5.948], [8.214, 10.093, 10.625], [5.351, 8.254, 5.902], [7.369, 5.417, 15.874], [7.911, 10.461, 12.194], [2.798, 0.661, 8.161], [8.164, 5.471, 11.813], [8.842, 0.249, 13.602], [5.313, 6.508, 12.427], [9.176, 7.733, 5.746], [5.084, 4.227, 6.687], [10.095, 8.07, 7.042], [2.203, 3.553, 6.279], [0.196, 9.522, 7.398], [6.27, 3.27, 6.119], [4.989, 9.603, 8.112], [5.336, 6.028, 14.039], [9.394, 0.018, 7.312], [8.816, 0.867, 9.816], [4.631, 4.11, 9.858], [2.123, 1.965, 5.974], [4.228, 6.777, 11.238], [7.965, 0.922, 14.767], [3.899, 5.466, 10.334], [6.756, 10.362, 6.396], [8.835, 9.25, 5.128], [4.241, 9.379, 13.013], [6.798, 9.646, 9.947], [10.26, 2.956, 8.769], [2.582, 0.539, 6.561], [6.294, 7.138, 6.619], [3.075, 9.772, 10.452], [7.734, 7.048, 5.938], [6.969, 6.161, 14.404], [6.122, 4.19, 10.441], [7.359, 4.08, 11.473], [8.688, 6.145, 16.469], [2.734, 7.158, 11.788], [1.54, 1.327, 10.257], [10.331, 5.324, 7.55], [3.773, 2.843, 10.419], [0.207, 7.0, 12.338], [8.836, 2.394, 9.28], [6.021, 5.579, 16.748], [3.7, 4.014, 5.871], [5.824, 8.645, 9.145], [5.326, 10.012, 19.35], [1.75, 7.357, 22.365], [5.248, 0.674, 23.893], [10.5, 0.988, 22.066], [5.246, 3.482, 23.831], [10.126, 5.112, 18.752], [8.751, 2.107, 22.36], [4.954, 0.959, 17.966], [1.682, 3.149, 12.14], [1.748, 0.675, 23.888], [3.414, 3.31, 19.773], [8.628, 10.117, 19.368], [5.251, 8.735, 23.839], [5.251, 7.358, 22.369], [3.534, 7.222, 18.24], [0.304, 2.453, 18.113], [3.501, 10.023, 23.464], [1.811, 10.085, 19.864], [0.001, 10.025, 23.462], [7.357, 5.226, 19.118], [3.499, 0.989, 22.073], [8.75, 5.922, 23.89], [5.245, 5.921, 23.892], [7.004, 8.766, 21.888], [1.603, 1.011, 17.292], [10.499, 6.241, 22.07], [1.1, 1.941, 14.194], [1.81, 7.586, 20.215], [1.748, 5.921, 23.886], [3.499, 6.242, 22.07], [1.746, 3.482, 23.825], [6.999, 6.242, 22.077], [6.72, 2.112, 18.03], [3.493, 3.511, 21.875], [10.497, 4.771, 23.455], [3.275, 10.043, 17.707], [10.499, 8.762, 21.884], [0.036, 7.637, 18.278], [0.134, 3.451, 19.776], [3.496, 4.771, 23.456], [5.248, 2.107, 22.364], [8.724, 2.666, 20.146], [4.909, 4.602, 19.308], [7.001, 10.024, 23.468], [3.346, 2.213, 18.022], [1.748, 2.106, 22.357], [7.048, 8.995, 19.818], [1.753, 8.733, 23.834], [8.748, 3.483, 23.829], [10.494, 3.512, 21.872], [1.588, 6.275, 18.526], [5.442, 6.343, 18.53], [0.043, 9.21, 19.584], [0.233, 10.21, 17.757], [6.998, 3.516, 21.878], [7.0, 0.992, 22.079], [8.751, 8.734, 23.842], [8.729, 7.641, 20.253], [0.821, 3.958, 14.359], [6.998, 4.772, 23.461], [6.854, 3.35, 19.641], [3.385, 8.904, 19.617], [4.516, 7.076, 14.92], [8.754, 0.676, 23.89], [8.752, 6.578, 18.477], [1.735, 2.268, 20.326], [5.182, 2.215, 20.227], [5.296, 7.559, 20.241], [1.961, 4.72, 19.713], [3.508, 8.765, 21.883], [2.371, 0.816, 15.335], [8.751, 7.361, 22.37], [7.831, 3.888, 15.635], [9.242, 9.221, 13.984], [10.391, 4.535, 12.206], [8.233, 7.711, 12.775], [6.23, 2.445, 14.725], [0.103, 1.782, 15.848], [1.61, 9.353, 12.513], [2.69, 5.457, 15.022], [3.768, 9.237, 15.369], [10.098, 1.199, 13.136], [8.865, 0.962, 17.305], [0.284, 7.421, 10.042], [4.754, 4.54, 14.232], [10.242, 4.111, 16.413], [5.282, 0.538, 16.09], [1.648, 5.313, 16.855], [7.004, 7.768, 18.216], [3.063, 1.101, 12.36]]}, "structure_after_r2SCAN": {"cell_angstrom": [10.5, 10.5, 29.0], "elements": "O O O O O Si O Si O O O O Si O Si O Si O Si O O O O Si O Si Si Si O Si O O O Si O Si Si O Si Si O O Si O O Si O Si O O O O O O O Si Si O O O O Si O O O O O O Si O O Si O Hf O O O O Hf Hf O O Hf O O Hf O O Hf O Hf O O O O O Hf O Hf O O O O O O O Hf O O O Hf Hf Hf O O Hf O Hf Hf O O O Hf Hf Hf O O O O O O Hf Hf Hf O O Hf O O O O O O Hf O O La La La O O Ca La O Ca Ca O Ca O O O O", "tags": "000101110101011001100000000101101110000000101101110011000101111110111101122221211211221121212222121122221221211221121212221111222112111211111212111111111111111111", "positions_angstrom": [[1.98, 3.914, 7.867], [7.871, 2.614, 7.985], [5.545, 5.747, 6.489], [4.824, 7.789, 10.124], [4.013, 0.08, 5.909], [2.498, 2.19, 11.196], [0.651, 5.176, 9.954], [1.515, 7.749, 12.841], [9.98, 6.447, 5.107], [8.512, 3.324, 10.553], [4.756, 4.007, 8.257], [7.019, 3.124, 12.711], [0.583, 4.335, 8.597], [9.093, 8.737, 10.6], [3.016, 9.981, 12.109], [0.914, 9.46, 8.847], [7.845, 2.907, 6.37], [1.851, 7.5, 14.348], [2.071, 0.053, 9.443], [8.814, 4.104, 5.849], [8.344, 1.584, 5.535], [6.611, 7.559, 8.166], [1.002, 4.284, 5.453], [5.262, 9.753, 6.525], [1.362, 9.98, 6.333], [8.335, 0.04, 6.057], [10.143, 5.045, 5.948], [8.192, 10.076, 10.608], [5.351, 8.254, 5.902], [7.311, 5.442, 15.767], [7.894, 10.45, 12.17], [2.798, 0.661, 8.161], [8.102, 5.442, 11.813], [8.832, 0.261, 13.562], [5.223, 6.51, 12.355], [9.176, 7.733, 5.746], [5.084, 4.227, 6.687], [10.095, 8.07, 7.042], [2.203, 3.553, 6.279], [0.196, 9.522, 7.398], [6.27, 3.27, 6.119], [4.989, 9.603, 8.112], [5.261, 6.021, 13.954], [9.394, 0.018, 7.312], [8.775, 0.852, 9.784], [4.596, 4.076, 9.857], [2.123, 1.965, 5.974], [4.137, 6.75, 11.176], [7.95, 0.929, 14.725], [3.816, 5.412, 10.312], [6.756, 10.362, 6.396], [8.835, 9.25, 5.128], [4.149, 9.402, 13.018], [6.758, 9.591, 9.986], [10.26, 2.956, 8.769], [2.582, 0.539, 6.561], [6.294, 7.138, 6.619], [3.074, 9.807, 10.449], [7.734, 7.048, 5.938], [6.892, 6.16, 14.299], [6.076, 4.175, 10.449], [7.314, 4.047, 11.473], [8.608, 6.232, 16.317], [2.644, 7.159, 11.711], [1.486, 1.33, 10.221], [10.331, 5.324, 7.55], [3.764, 2.778, 10.381], [0.143, 6.992, 12.307], [8.833, 2.388, 9.28], [5.963, 5.561, 16.637], [3.7, 4.014, 5.871], [5.793, 8.624, 9.145], [5.207, 10.076, 19.261], [1.603, 7.421, 22.211], [5.101, 0.738, 23.738], [10.353, 1.052, 21.912], [5.1, 3.546, 23.676], [10.001, 5.172, 18.576], [8.604, 2.171, 22.206], [4.84, 1.04, 17.912], [1.674, 3.211, 12.056], [1.601, 0.739, 23.733], [3.265, 3.398, 19.63], [8.498, 10.178, 19.234], [5.104, 8.799, 23.684], [5.104, 7.422, 22.215], [3.416, 7.297, 18.07], [0.142, 2.495, 17.984], [3.354, 10.087, 23.31], [1.68, 10.135, 19.758], [-0.145, 10.089, 23.308], [7.239, 5.31, 19.006], [3.352, 1.053, 21.918], [8.603, 5.986, 23.736], [5.098, 5.985, 23.738], [6.857, 8.83, 21.733], [1.497, 1.062, 17.205], [10.353, 6.305, 21.916], [1.086, 1.946, 14.111], [1.671, 7.643, 20.059], [1.601, 5.985, 23.731], [3.352, 6.306, 21.916], [1.599, 3.546, 23.671], [6.852, 6.306, 21.923], [6.576, 2.218, 17.866], [3.346, 3.575, 21.721], [10.35, 4.835, 23.3], [3.162, 10.114, 17.639], [10.352, 8.826, 21.73], [-0.09, 7.698, 18.125], [-0.009, 3.52, 19.633], [3.349, 4.835, 23.302], [5.102, 2.171, 22.209], [8.577, 2.738, 19.986], [4.782, 4.666, 19.157], [6.854, 10.088, 23.314], [3.213, 2.281, 17.891], [1.602, 2.17, 22.202], [6.926, 9.048, 19.672], [1.606, 8.797, 23.68], [8.601, 3.547, 23.674], [10.348, 3.576, 21.717], [1.453, 6.337, 18.378], [5.315, 6.405, 18.384], [-0.078, 9.25, 19.464], [0.13, 10.262, 17.65], [6.851, 3.58, 21.723], [6.853, 1.056, 21.924], [8.604, 8.798, 23.688], [8.6, 7.705, 20.099], [0.777, 3.978, 14.267], [6.851, 4.836, 23.307], [6.712, 3.438, 19.499], [3.258, 8.959, 19.494], [4.447, 7.062, 14.846], [8.608, 0.74, 23.735], [8.628, 6.646, 18.33], [1.594, 2.338, 20.164], [5.033, 2.273, 20.054], [5.163, 7.605, 20.084], [1.809, 4.796, 19.586], [3.361, 8.829, 21.728], [2.316, 0.814, 15.259], [8.604, 7.425, 22.216], [7.82, 3.926, 15.551], [9.236, 9.235, 13.948], [10.338, 4.523, 12.181], [8.22, 7.713, 12.772], [6.193, 2.445, 14.742], [0.06, 1.814, 15.73], [1.524, 9.341, 12.43], [2.634, 5.445, 14.928], [3.687, 9.229, 15.391], [10.078, 1.203, 13.062], [8.779, 1.036, 17.238], [0.29, 7.427, 10.035], [4.694, 4.528, 14.136], [10.168, 4.146, 16.303], [5.206, 0.55, 16.047], [1.592, 5.311, 16.751], [6.872, 7.831, 18.054], [2.929, 1.109, 12.357]]}, "run_times": ["melt and quench of 2 cells with the learned potential PET-MAD, 64 runs (162 atoms): 2,109 to 5,651 s each on 4 vCPUs (AMD EPYC, Intel Xeon).", "r²SCAN relaxation, 128 runs (162 atoms): 99 to 1,797 s each on 16 vCPUs (AMD EPYC, Intel Xeon).", "HSE06 single point, 4 runs (162 atoms): 420 to 709 s each on 16 vCPUs (AMD EPYC)."]}